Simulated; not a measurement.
{"formula": "Na4Ga3Si3O12Br", "space_group": "P-43n", "property": "lattice thermal conductivity", "of": {"temperature_K": 600}, "method": {"name": "the phonons' Boltzmann equation with three-phonon, four-phonon and isotope scattering, and wave-like tunnelling between branches, on forces from r²SCAN", "program": "The DFT code, phono3py 4.13 and FourPhonon 1.3, with our own scripts for the force constants", "known_error": "In our test of r²SCAN near 300 K on 7 crystals with such strongly damped phonons, it was typically a factor of 1.4 from the measured value, and mostly too low."}, "notes": ["The crystal is taken as perfectly ordered, and any mixing of its elements on one kind of site, as in a solid solution, would usually lower the conductivity, and greatly if their masses differ widely.", "The conductivity is a mean over directions, for the perfect lattice as it is at 0 K, whether or not that survives to this temperature.", "The force constants were fitted to the forces in 32 randomly displaced supercells, with Born charges found by perturbation theory with r²SCAN.", "The strongest bonds set the cubic forces' share, which says little of a loosely held atom.", "The carriers' medians are weighted by the heat that each mode carries, and that of the free path needn't be the product of the other two. These medians follow whichever modes still carry the heat, so more scattering can raise them.", "Branches are counted from the lowest at each wavevector.", "The phonons' mesh has 125 wavevectors, and a listed mode's share of the heat is that of all its equivalent wavevectors together. The modes nearest Γ also stand for the longer waves that the mesh misses, so their shares, and those of the lowest frequencies, depend on the mesh. The four-phonon rates are sampled at random, so the lifetime and share of a mode that is scattered mostly that way can be far off.", "Tunnelling between branches is in the conductivity, and is left out of the shares of the heat and of the medians.", "Wavevectors q are in the reciprocal axes of the conventional cell.", "The remaining notes are on the crystal's structure and ground state.", "The gap in r²SCAN is typically 20 to 30% too narrow, by our tests."], "caution": "Some of these results are doubtful; see the notes after them.", "structure": {"cell": {"a": 9.001}, "sites": [["Na", "8e", 0.181, 0.181, 0.181], ["Ga", "6c", 0.25, 0.5, 0], ["Si", "6d", 0.25, 0, 0.5], ["O", "24i", 0.0696, 0.365, 0.6518], ["Br", "2a", 0, 0, 0]], "relaxed_in": "r²SCAN", "starting_structure": "a calculated one from the Materials Project"}, "values": {"conductivity_W_per_m_K": 1.5, "isotopically_pure_conductivity_W_per_m_K": 1.5, "conductivity_in_100_nm_grains_W_per_m_K": 1.2, "frequency_below_which_heat_is_carried_in_100_nm_grains_cm-1": {"50%": 42, "90%": 115}, "percent_of_heat_by_the_lowest_three_branches_in_100_nm_grains": 66, "lattice_thermal_diffusivity_mm2_per_s": 0.66, "isochoric_heat_capacity_MJ_per_m3_K": 2.34, "heat_carriers": {"median_free_path_nm": 33, "median_speed_km_per_s": 2.5, "median_lifetime_ps": 9.2, "percent_of_heat_capacity_that_carries_half_the_heat": 0.27}, "frequency_below_which_heat_is_carried_cm-1": {"50%": 34, "90%": 89}, "percent_of_heat_by_frequency_cm-1": {"0 to 40": 61, "40 to 60": 20, "60 to 80": 8, "80 to 100": 3, "100 to 120": 2, "120 to 140": 1, "140 to 160": 1, "over 160": 4}, "percent_of_heat_by_branch": {"1": 34, "2": 28, "3": 13, "4": 1, "5": 6, "6": 1, "7 to 138": 19}, "modes_that_carry_the_most_heat": [{"branch": 1, "at": "q = (1/5, 1/5, 0)", "equivalent_wavevectors": 12, "frequency_cm-1": 26, "speed_km_per_s": 2.4, "lifetime_ps": 27, "percent_of_heat": 12.9}, {"branch": 1, "at": "q = (1/5, 0, 0)", "equivalent_wavevectors": 6, "frequency_cm-1": 22, "speed_km_per_s": 3.0, "lifetime_ps": 26, "percent_of_heat": 11.2}, {"branch": 2, "at": "q = (1/5, 0, 0)", "equivalent_wavevectors": 6, "frequency_cm-1": 22, "speed_km_per_s": 3.0, "lifetime_ps": 26, "percent_of_heat": 11.2}, {"branch": 3, "at": "q = (1/5, 0, 0)", "equivalent_wavevectors": 6, "frequency_cm-1": 40, "speed_km_per_s": 5.2, "lifetime_ps": 7.8, "percent_of_heat": 10.4}, {"branch": 2, "at": "q = (1/5, 1/5, 0)", "equivalent_wavevectors": 12, "frequency_cm-1": 32, "speed_km_per_s": 2.5, "lifetime_ps": 15, "percent_of_heat": 8.1}, {"branch": 5, "at": "q = (1/5, 1/5, 0)", "equivalent_wavevectors": 12, "frequency_cm-1": 56, "speed_km_per_s": 4.0, "lifetime_ps": 3.9, "percent_of_heat": 5.2}, {"branch": 1, "at": "q = (1/5, 1/5, 1/5)", "equivalent_wavevectors": 8, "frequency_cm-1": 34, "speed_km_per_s": 2.5, "lifetime_ps": 11, "percent_of_heat": 3.4}, {"branch": 2, "at": "q = (1/5, 1/5, 1/5)", "equivalent_wavevectors": 8, "frequency_cm-1": 34, "speed_km_per_s": 2.5, "lifetime_ps": 11, "percent_of_heat": 3.4}], "heat_capacity_weighted_anharmonic_linewidth_percent_of_frequency": 5.9, "cubic_forces_at_classical_thermal_displacements_percent_of_harmonic": 22, "four_phonon_percent_of_heat_carrying_phonons_scattering": 25, "tunnelling_percent_of_conductivity": 33}, "ground_state": {"method": "r²SCAN", "program": "dft", "energy_above_hull_meV_per_atom": 0, "magnetic_order": "none"}, "notes_on_the_results": {"notes": ["The conductivity would be 24% higher without four-phonon scattering, and unchanged in the relaxation-time approximation.", "Our own correction for the longest sound waves, which phono3py's mesh samples poorly, gives 16% of the conductivity.", "The grains' walls are taken to scatter every phonon. The conductivity in grains includes 0.51 W/(m K) of tunnelling, which was calculated again with the walls' scattering added to the modes' widths.", "Tunnelling isn't calculated again for the mean values without four-phonon scattering and with one isotope of each element, but is held at 0.51 W/(m K).", "By the fitted force constants, the lowest optical mode at Γ is 54 cm⁻¹, with 78% of its kinetic energy on Br and 17% on Na; and the lowest mode of the waves that double the cell, at M, is 40 cm⁻¹, with 52% of its kinetic energy on Br, 16% on O, 16% on Na and 10% on Ga. A mode can be low because its atoms are heavy, so these shares needn't show which atom is held most loosely.", "At 600 K its phonons are strongly damped. Heat then also shifts their frequencies, which is left out, and can change the value by a third or more.", "A separate calculation of its harmonic spectrum, by frozen waves, found no imaginary mode at its own wavevectors."]}, "run_times": {"this_property": ["Drawing of randomly displaced supercells: 3 s on 4 vCPUs (AMD EPYC).", "r²SCAN single point, 36 runs: from 10 s (138 atoms, 1 k-point) to 77 s (230 atoms, 4 k-points) on 16 vCPUs (AMD EPYC), summing to 15 min.", "r²SCAN DFPT permittivity and Born charges with their ground state (46 atoms, 3×3×3 k-mesh, further k-points of its own for the field's response): 32 s on 16 vCPUs (AMD EPYC).", "phono3py and FourPhonon, phonon Boltzmann transport with three-phonon scattering and randomly sampled four-phonon processes, after a fit of force constants to given forces (46 atoms, 125 three-phonon q-points): 3.3 min on 16 vCPUs (AMD EPYC).", "Together these used 5.1 vCPU-hours."]}}